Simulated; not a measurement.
{"formula": "Sc3Pt", "space_group": "Cmcm", "property": "magnetic ground state among collinear orders", "method": {"name": "r²SCAN", "program": "dft", "known_error": "On metals with no moment on V to Ni or in an f shell in our tests, it told rightly whether a magnet has a net moment or is an antiferromagnet in 4 of 7, gave moments to 7 of 18 that have no magnetic order, and made weak magnets' moments several times too large. Its competing phases and elements may have used any of our builds. Put on one zero, their energies agreed within 0.13 meV per atom in nine of ten, but about one magnetic run in fifty ended in another state."}, "notes": ["The moments are spins alone, and a site's is that within a sphere whose radius is about 0.4 of its atom's shortest bond.", "A label such as Sc1 counts that element's sites, in the structure's order.", "The values with spin–orbit coupling rest on a further run, with no atom moved and the spins started along c. All the others leave it out.", "The polarisation is averaged over about 0.1 eV."], "caution": "Some of these results are doubtful; see the notes after them.", "structure": {"cell": {"a": 3.466, "b": 11.53, "c": 8.731}, "sites": [["Sc", "4c", 0, 0.0618, 0.25], ["Sc", "8f", 0, 0.3627, 0.061], ["Pt", "4c", 0, 0.7512, 0.25]], "relaxed_in": "r²SCAN", "starting_structure": "a calculated one from the Alexandria database"}, "values": {"magnetic_order": "ferromagnetic", "kind_of_order_is_decided_in_this_method": false, "net_moment_μB_per_formula_unit": 1.39, "magnetisation_T": 0.19, "site_moments_μB": {"Sc1": 0.28, "Sc2": 0.18, "Pt": 0.05}, "spin_polarisation_at_fermi_level_percent": 19, "with_spin_orbit": {"sizes_of_spin_moments_μB": {"Sc": {"from": 0.16, "to": 0.27}}, "net_spin_moment_μB_per_formula_unit": 1.31}, "without_it_on_the_same_k_points": {"sizes_of_spin_moments_μB": {"Sc": {"from": 0.17, "to": 0.27}}, "net_spin_moment_μB_per_formula_unit": 1.36}, "list_of_orders": [{"order": "parallel spins", "energy_meV_per_magnetic_atom": 0}, {"order": "spins opposed in half of the Sc1–Sc1 pairs at 4.59 Å, none at 6.02 Å and all of the Sc1–Sc2 pairs at 6.32 Å (0.2 μB on only 2/3 of the Sc)", "energy_meV_per_magnetic_atom": 2.9}, {"order": "spins opposed in none of the Sc1–Sc1 pairs at 4.59 Å and all at 6.02 Å (0.3 μB on only 1/3 of the Sc)", "energy_meV_per_magnetic_atom": 4.2}]}, "ground_state": {"method": "r²SCAN", "program": "dft", "energy_above_hull_meV_per_atom": 52}, "notes_on_the_results": {"notes": ["By their coarse meshes of k-points, the list's energies can be several meV off.", "Another structure of this formula, one built by analogy with a form of Lu₃Pt, in space group Pnma, lies 29 meV per atom below the crystal.", "The magnetic order is undecided, since the lowest states are too close to rank with confidence. One of them has opposed spins and no net moment, and the values are for another. DFT often gives a metal weak moments that the real one lacks, so this one's may not be real.", "This is the lowest state found from 14 collinear starts. The list's distances and energies, per Sc, are from rougher runs with fewer k-points, on the structure relaxed from parallel spins. With the two compared states relaxed and with the full k-points, the best other state (spins opposed in half of the Sc1–Sc1 pairs at 4.59 Å and none at 6.02 Å) lies 0.9 meV per Sc higher. The list leaves out further states, from +7.0 up.", "The best other state has relaxed into a structure that differs from the ground state's by a strain of up to 2.7% and shifts of up to 0.11 Å. A start with parallel spins that is relaxed from there reaches no clearly lower form."]}}